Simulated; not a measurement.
{"formula": "Ho2(C2O4)(HPO3)2·4H2O", "space_group": "P-1", "property": "electronic permittivity and Born charges", "method": {"name": "HSE06 perturbation theory, with the ions held, on the structure from r²SCAN", "program": "our DFT code", "known_error": "In our tests of HSE06 on 19 crystals without moments, the electronic permittivity was typically 2% from the measured one, and at worst 35% too low, but no tested crystal was molecular or hydrogen-bonded or had 4f in the core."}, "notes": ["The indices and the reflectance, at normal incidence, hold well below the gap and above the vibrations, and the polarisability is by Clausius and Mossotti's relation. A single permittivity is a mean over directions, and the single index and the reflectance follow from the mean electronic permittivity. The principal indices are listed lowest first, and the birefringence is their spread.", "Tensors have x along a and y in the plane of a and b, and a Born tensor is that of the atom at its site's listed position, with a row for each direction of the field. An element's sites are numbered in the structure's order.", "The structure's stability wasn't tested in HSE06.", "The remaining notes are on the crystal's structure and ground state.", "Ho is calculated as trivalent, with its 4f electrons held in the core, so their moment and levels are left out. Its PAW file is pslibrary's, regenerated with an added f projector that was set by agreement with VASP.", "The gap in r²SCAN is usually too narrow, but the 4f levels that are left out, above all Pr's and Tb's, can really lie inside a wide gap, and make the real one narrower still."], "structure": {"cell": {"a": 6.418, "b": 6.822, "c": 7.514, "alpha": 110.7, "beta": 94.67, "gamma": 90.93}, "sites": [["Ho", "2i", 0.1234, 0.2214, 0.4339], ["H", "2i", 0.1663, 0.5163, 0.8183], ["H", "2i", 0.276, 0.3213, 0.8533], ["H", "2i", 0.3906, 0.7097, 0.2963], ["H", "2i", 0.5473, 0.1527, 0.932], ["H", "2i", 0.5426, 0.7629, 0.8721], ["C", "2i", 0.065, 0.9078, 0.0011], ["P", "2i", 0.3323, 0.747, 0.4797], ["O", "2i", 0.06, 0.7558, 0.8456], ["O", "2i", 0.1653, 0.9236, 0.1553], ["O", "2i", 0.1797, 0.5679, 0.4702], ["O", "2i", 0.1991, 0.9425, 0.5372], ["O", "2i", 0.2005, 0.3693, 0.7584], ["O", "2i", 0.4241, 0.2126, 0.993], ["O", "2i", 0.4685, 0.2296, 0.3898]], "relaxed_in": "r²SCAN", "starting_structure": "a measured one from the Crystallography Open Database"}, "values": {"electronic_permittivity": 2.52, "refractive_index": 1.59, "principal_refractive_indices": [1.542, 1.598, 1.626], "birefringence": 0.083, "reflectance_below_the_gap": 0.052, "electronic_polarisability_Å3_per_formula_unit": 24.7, "electronic_permittivity_tensor": [[2.51, -0.08, 0.08], [-0.08, 2.47, 0.03], [0.08, 0.03, 2.59]], "born_charges_e": [{"site": "Ho", "mean": 3.85, "tensor": [[3.98, 0.05, 0.05], [-0.03, 3.77, 0.1], [0.08, 0.17, 3.79]]}, {"site": "H1", "mean": 0.65, "tensor": [[0.47, -0.29, -0.1], [-0.28, 1.12, 0.18], [-0.17, 0.4, 0.37]]}, {"site": "H2", "mean": 0.65, "tensor": [[0.59, -0.26, 0.24], [-0.24, 0.71, -0.37], [0.26, -0.44, 0.65]]}, {"site": "H3", "mean": -0.2, "tensor": [[-0.22, -0.02, 0.01], [-0.03, -0.19, -0.01], [0, -0.01, -0.19]]}, {"site": "H4", "mean": 0.48, "tensor": [[0.65, 0, -0.17], [-0.06, 0.39, 0.04], [-0.05, -0.01, 0.38]]}, {"site": "H5", "mean": 0.51, "tensor": [[0.31, 0.06, 0.01], [0.06, 0.39, -0.13], [-0.05, -0.06, 0.81]]}, {"site": "C", "mean": 1.65, "tensor": [[0.86, -0.23, 0.52], [-0.18, 0.96, 0.42], [0.54, 0.39, 3.12]]}, {"site": "P", "mean": 3.01, "tensor": [[3.77, -0.16, 0.55], [-0.02, 3.19, 0.17], [0.47, -0.02, 2.07]]}, {"site": "O1", "mean": -1.51, "tensor": [[-0.79, 0.24, -0.27], [0.31, -1.28, -0.38], [-0.03, -0.75, -2.45]]}, {"site": "O2", "mean": -1.45, "tensor": [[-1.07, 0.26, -0.34], [0.19, -0.85, -0.16], [-0.59, 0.15, -2.44]]}, {"site": "O3", "mean": -1.82, "tensor": [[-1.94, -0.42, 0.1], [-0.57, -2.53, -0.2], [0.03, -0.21, -0.98]]}, {"site": "O4", "mean": -1.8, "tensor": [[-2.01, 0.4, 0.17], [0.48, -2.35, -0.02], [0.16, 0.11, -1.05]]}, {"site": "O5", "mean": -1.26, "tensor": [[-0.98, 0.27, -0.14], [0.22, -1.33, 0.02], [-0.07, 0, -1.46]]}, {"site": "O6", "mean": -0.98, "tensor": [[-0.92, 0.03, 0.01], [0.07, -0.92, 0.19], [-0.05, 0.17, -1.11]]}, {"site": "O7", "mean": -1.77, "tensor": [[-2.71, 0.08, -0.65], [0.08, -1.09, 0.15], [-0.53, 0.13, -1.52]]}]}, "ground_state": {"method": "r²SCAN", "program": "our DFT code", "energy_above_hull_meV_per_atom": 113, "magnetic_order_without_4f_moments": "none"}, "run_times": {"this_property": ["Our DFT code, HSE06 single point (30 atoms, 12 k-points): 1.8 min on 16 vCPUs (Intel Xeon).", "Our DFT code, HSE06 DFPT permittivity and Born charges with their ground state (30 atoms, 12 k-points): 6.1 min on 16 vCPUs (Intel Xeon).", "Together these used 2.1 vCPU-hours."]}}